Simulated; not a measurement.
{"formula": "Cr2Ti2O7", "space_group": "C2/m", "property": "relaxed structure and formation energy", "method": {"name": "r²SCAN+U (U = 1 eV on Cr and 1.4 eV on Ti)", "program": "dft", "known_error": "On oxides and halides with a U in our tests, it missed measured formation enthalpies by 0.03 eV per atom and volumes by 1% on average. Its competing phases and elements may have used any of our builds. Put on one zero, their energies agreed within 0.13 meV per atom in nine of ten, but about one magnetic run in fifty ended in another state."}, "notes": ["A learned potential took the relaxation's first steps, and DFT finished it. No distortion of lower symmetry was looked for, except any that an order of spins or orbitals brings, so the crystal may be unstable against one.", "The hull is built from a list of measured and predicted phases of these elements, in the same method. Most of those were relaxed by a learned potential and then loosely by DFT, which in a few left the potential's cell as it was.", "The energies of the metals with a U, and of O₂, F₂ and Cl₂, each have a shift that is fitted to measured formation enthalpies.", "A label such as O1 counts that element's sites, in the structure's order.", "The formation energy is relative to Cr's fitted energy, Ti's fitted energy and O₂'s fitted energy.", "Our list of phases has no other structure of this formula, so none was compared.", "In our tests on oxides, the gap in r²SCAN with a U missed measured ones by 0.5 eV on average, and was about as often too wide as too narrow.", "r²SCAN+U can choose the wrong magnetic order, or give one to a crystal that really has none."], "caution": "Some of these results are doubtful; see the notes after them.", "structure": {"cell": {"a": 6.082, "b": 8.66, "c": 5.115, "beta": 98.73}, "sites": [["Cr", "4g", 0, 0.3182, 0], ["Ti", "4i", 0.2586, 0, 0.3872], ["O", "2c", 0, 0, 0.5], ["O", "4i", 0.4232, 0, 0.7428], ["O", "8j", 0.2283, 0.1779, 0.1932]], "relaxed_in": "r²SCAN+U (U = 1 eV on Cr and 1.4 eV on Ti)", "before_relaxation": {"source": "a calculated one from the Alexandria database", "space_group": "C2/m", "cell": {"a": 6.156, "b": 8.82, "c": 5.161, "beta": 98.76}, "sites": [["Cr", "4g", 0, 0.3183, 0], ["Ti", "4i", 0.2582, 0, 0.3875], ["O", "2c", 0, 0, 0.5], ["O", "4i", 0.4225, 0, 0.742], ["O", "8j", 0.2279, 0.176, 0.1943]]}}, "values": {"formation_energy_eV_per_atom": -2.728, "energy_above_hull_meV_per_atom": 152, "band_gap_eV": 2.53, "gap_is_direct": false, "least_direct_gap_eV": 2.73, "density_g_per_cm3": 3.89, "volume_Å3_per_atom": 12.1, "magnetic_order": "antiferromagnetic", "kind_of_order_is_decided_in_this_method": true, "net_moment_μB_per_formula_unit": 0.0, "dimensions_of_bonding": 3, "is_polar": false, "nearest_neighbours_Å": {"Ti–O": 1.76, "Cr–O": 1.99}, "neighbours": {"Cr": "6 O (2 at 1.99, 2 at 2.05 and 2 at 2.06 Å)", "Ti": "5 O at 1.76 to 2.14 Å [TiO₅ trigonal bipyramid]", "O1": "2 Ti at 1.76 Å (180° apart)", "O2": "2 Ti at 1.94 and 2.14 Å and 2 Cr at 2.06 Å", "O3": "1 Ti at 1.83 Å and 2 Cr at 1.99 and 2.05 Å"}, "shortest_distances_of_other_pairs_Å": {"Ti–Ti": 2.99, "Cr–Ti": 3.07, "Cr–Cr": 3.15}, "lowest_mixture_of_other_formulas": [{"formula": "TiO2", "space_group": "I4_1/amd", "share_of_atoms": 0.545, "formation_energy_eV_per_atom": -3.301, "structure_is_from": "the Materials Project"}, {"formula": "Cr2O3", "space_group": "R-3c", "share_of_atoms": 0.455, "formation_energy_eV_per_atom": -2.375, "structure_is_from": "the Materials Project"}], "energy_above_that_mixture_meV_per_atom": 152}, "notes_on_the_results": {"notes": ["Through its 6 O, Cr shares edges with 3 Cr and 2 Ti, and corners with 4 Ti. Through its 5 O, Ti shares edges with 2 Cr and 1 Ti, and corners with 4 Cr and 1 Ti (Ti–O–Ti 180°).", "The TiO₂ in the mixture lies 8 meV per atom below its usual form, which is in space group P4_2/mnm (COD 9001681).", "In rougher runs, whose k-points may differ, another magnetic order lies only 1.7 meV per Cr above the one that is given, and has a gap in r²SCAN+U that is about 0.3 eV narrower.", "Occupations of the d shells' natural orbitals, out of 1 for each spin, with U = 1 eV on Cr and 1.4 eV on Ti: Cr, majority 0.98 × 2, 0.97, 0.30, 0.28 and minority 0.22, 0.21, 0.10, 0.09, 0.08; Ti, 0.30, 0.25, 0.24, 0.17, 0.16 in both spins.", "The band gap is indirect, from the zone-boundary point k = (0, 1, 0) to the zone-boundary point k = (0, 0, 0.5). The least direct gap lies at the zone-boundary point k = (0, 0, 0.5). Here k is in the reciprocal axes of the conventional cell."]}, "run_times": {"relaxation_and_ground_state": ["The learned potential PET-OMat, first guess at the structure, which DFT may not use (11 atoms): 9 s on 4 vCPUs (AMD EPYC).", "r²SCAN+U single point, 14 runs: from 11 s (11 atoms, 48 k-points, light settings) to 27 s (22 atoms, 24 k-points, spin-polarised, light settings) on 4 vCPUs (Intel Xeon), summing to 4.7 min.", "r²SCAN+U single point, 4 runs (spin-polarised): from 9 s (22 atoms, 32 k-points, light settings) to 36 s (11 atoms, 288 k-points) on 16 vCPUs (Intel Xeon), summing to 77 s.", "r²SCAN+U relaxation, 2 runs (11 atoms, 80 k-points, spin-polarised): 17 s (6 steps) and 21 s (5 steps) on 16 vCPUs (Intel Xeon).", "r²SCAN+U single point with band energies, 2 runs (11 atoms, 288 k-points, spin-polarised): 28 s (bands at 41 k-points) and 37 s (bands at 144 k-points) on 16 vCPUs (Intel Xeon).", "Together these used 67 vCPU-minutes."]}}